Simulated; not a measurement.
{"material": "amorphous Bi₆₃Zr₂₀Ta₁₇ oxide", "family": "optical oxide films and glasses", "design": {"base": "Bi", "second": "Zr", "second_percent": 20, "third": "Ta", "third_percent": 17, "fourth": null, "fourth_percent": 0}, "nominal_atomic_percent": {"Bi": 22.74, "O": 63.9, "Ta": 6.14, "Zr": 7.22}, "method": "One cell of this glass, which learned potentials quenched from the melt and DFT then relaxed. One cell's values scatter about the glass's. Springs kept the hot anions from pairing. So fast a quench leaves more disorder than a real glass has, and the composition may really crystallise or unmix. VASP then calculated the cells in r²SCAN+rVV10 at one k-point, without spin. A cell counts as relaxed if no force is over 0.15 eV/Å. A learned potential proposes how the ions follow a strain or a field, and directions in which it slides are pinned. That can leave one cell's modulus a fifth too high. The moduli are Voigt's averages, an upper bound. Neighbours are counted within 1.32 times the cation's usual distance to its three nearest anions, and their means are over the cations. The mean bond length averages each kind of bond's median. The formation energy is from the elements' crystals and molecules, whose runs had their own cutoff and k-meshes, with no correction. The electrons' responses are plain r²SCAN's. The spectrum is of independent electrons on a finer mesh, with the empty bands raised by HSE06's shift. Tauc's line is fitted where α is 30,000 to 200,000 per cm, and no gap is given where it ends well below the cells' lowest transitions. The index is at 633 nm, from ε∞ in a finite field, with that spectrum's dispersion.", "check_against_measurements": {"summary": "Against measurements on dense films and bulk glasses of oxides and oxynitrides, this method's mean error, and its root-mean-square error in a change, were: density 1% low and 5% (45 cases); Young's modulus 18% low and 21% (29 cases); index 1% high and 3% (34 cases); dielectric constant κ 3% low and 37% (76 cases); Tauc gap 13% low and 23% (31 cases, and 1 with no value). Over amorphous materials of all sorts, they were 1% high and 2% for 50 bond lengths, and 1% high and 13% for 53 coordination numbers. No formation energy or thermal conductivity was compared.", "properties": {"density": {"bar": "met", "least_change_taken_as_resolved": "12%"}, "Young's modulus": {"bar": "missed, with an error in a change of 21% (23% among films), against a bar of 11% and 64% for predicting no change", "least_change_taken_as_resolved": "26%"}, "refractive index": {"bar": "missed, with an error in a change of 4.1% among films, against a bar of 3.5% and 19% for predicting no change", "least_change_taken_as_resolved": "7%"}, "dielectric constant κ": {"bar": "missed, with an error in a change of 37% (45% among films), against a bar of 15% and 90% for predicting no change", "least_change_taken_as_resolved": "57%"}, "Tauc gap": {"bar": "missed, with an error in a change of 23%, against a bar of 9% and 39% for predicting no change", "least_change_taken_as_resolved": "26%"}, "mean bond length": {"bar": "missed, with an error in a change of 2.7% among films, against a bar of 2% and 22% for predicting no change", "least_change_taken_as_resolved": "4%"}, "mean coordination number": {"bar": "missed, with an error in a change of 13% (15% among films), against a bar of 10% and 69% for predicting no change", "least_change_taken_as_resolved": "17%"}}}, "atoms_in_the_cell": {"Bi": 22, "O": 62, "Ta": 6, "Zr": 7}, "density_g_per_cm3": 7.966, "youngs_modulus_gpa": 73.215, "mean_coordination": 5.829, "mean_bond_length_angstrom": 2.218, "formation_energy_ev_per_atom": -2.223, "bulk_modulus_gpa": 55.831, "shear_modulus_gpa": 28.567, "hse06_gap_between_levels_at_gamma_ev": 3.855, "failures": ["It gave no response to a field. Its Born charges missed their sum rule by over 0.1 e an atom, as a stalled run's can, and it is left out."], "structure_from_the_learned_potential": {"cubic_cell_side_angstrom": 11.595, "positions_angstrom": {"Bi": [[3.634, 8.817, 10.537], [10.065, 9.863, 11.031], [9.68, 5.858, 0.877], [0.87, 3.156, 0.6], [4.475, 6.34, 1.585], [1.004, 11.386, 1.436], [7.534, 8.086, 2.974], [7.742, 3.643, 7.292], [9.966, 2.766, 4.358], [6.459, 0.931, 5.426], [9.214, 1.8, 11.566], [5.852, 8.013, 6.226], [4.6, 10.447, 2.027], [4.584, 2.639, 1.523], [10.482, 6.219, 5.461], [1.576, 5.142, 3.601], [6.702, 10.758, 8.811], [3.382, 3.609, 9.753], [2.814, 6.102, 7.165], [10.931, 4.207, 9.087], [3.537, 11.197, 6.882], [1.006, 6.563, 11.115]], "O": [[1.739, 3.904, 7.841], [5.601, 7.052, 10.694], [5.73, 4.137, 2.407], [6.31, 3.066, 5.275], [0.673, 0.827, 3.55], [1.318, 9.463, 5.971], [1.379, 4.386, 10.481], [2.596, 1.213, 8.087], [8.095, 8.592, 9.973], [3.123, 3.135, 2.923], [9.228, 2.864, 8.668], [1.071, 9.719, 3.331], [5.558, 9.766, 10.854], [8.106, 8.076, 6.977], [3.095, 10.012, 0.612], [0.454, 5.311, 1.231], [1.889, 3.101, 5.294], [6.905, 6.327, 4.003], [9.439, 0.42, 9.947], [3.567, 7.924, 6.068], [7.678, 6.053, 8.991], [0.178, 1.799, 8.804], [5.521, 8.272, 1.587], [8.184, 1.624, 6.702], [7.857, 9.725, 0.915], [10.829, 7.739, 0.811], [7.727, 7.0, 0.954], [5.528, 9.295, 7.906], [4.197, 0.906, 5.185], [10.886, 1.259, 1.044], [3.35, 6.664, 3.414], [9.571, 7.24, 3.015], [2.903, 7.206, 0.405], [7.585, 9.839, 5.033], [10.144, 6.013, 10.294], [1.649, 0.545, 5.865], [2.301, 10.307, 8.904], [10.296, 9.317, 4.405], [3.837, 9.534, 3.75], [10.801, 10.116, 1.659], [8.524, 3.454, 2.87], [10.103, 5.759, 7.527], [1.646, 7.385, 8.358], [8.565, 10.686, 7.679], [5.471, 6.264, 7.38], [11.074, 4.513, 4.109], [10.162, 11.348, 5.924], [3.723, 5.651, 9.288], [1.94, 1.43, 10.892], [8.804, 4.263, 5.475], [5.647, 0.458, 7.365], [10.518, 3.413, 11.17], [5.816, 4.015, 9.558], [3.609, 3.995, 0.302], [10.864, 8.517, 9.472], [11.031, 2.331, 6.519], [0.465, 10.78, 10.858], [11.489, 11.04, 8.222], [1.149, 6.238, 5.537], [0.769, 7.284, 3.245], [3.266, 0.543, 2.414], [10.521, 8.438, 6.951]], "Ta": [[1.293, 2.342, 6.932], [11.029, 8.512, 2.716], [1.27, 0.309, 9.505], [9.068, 9.621, 6.104], [5.811, 5.827, 9.23], [6.928, 8.5, 11.489]], "Zr": [[9.297, 7.323, 8.619], [9.92, 0.908, 7.877], [0.627, 9.066, 7.951], [0.268, 10.877, 4.879], [2.602, 1.519, 4.074], [2.446, 8.301, 4.379], [7.058, 4.333, 3.863]]}}, "structure_relaxed_by_dft": {"cubic_cell_side_angstrom": 11.509, "positions_angstrom": {"Bi": [[3.586, 8.704, 10.464], [9.978, 9.819, 10.966], [9.618, 5.748, 0.903], [0.834, 3.132, 0.642], [4.463, 6.273, 1.602], [1.053, 11.305, 1.403], [7.493, 8.064, 2.95], [7.691, 3.65, 7.224], [9.904, 2.667, 4.29], [6.447, 0.914, 5.336], [9.081, 1.813, 11.478], [5.807, 7.939, 6.169], [4.61, 10.384, 2.003], [4.562, 2.602, 1.47], [10.353, 6.123, 5.384], [1.591, 5.082, 3.586], [6.666, 10.682, 8.793], [3.317, 3.552, 9.702], [2.796, 5.988, 7.09], [10.846, 4.158, 9.017], [3.561, 11.05, 6.811], [0.955, 6.545, 10.986]], "O": [[1.753, 3.887, 7.801], [5.495, 7.058, 10.627], [5.753, 4.11, 2.32], [6.262, 3.071, 5.218], [0.662, 0.888, 3.525], [1.312, 9.422, 5.92], [1.324, 4.331, 10.4], [2.607, 1.199, 8.039], [7.996, 8.626, 9.862], [3.175, 3.173, 2.937], [9.117, 2.793, 8.664], [1.083, 9.672, 3.286], [5.488, 9.745, 10.809], [8.028, 7.982, 6.89], [3.047, 9.937, 0.642], [0.375, 5.284, 1.21], [1.916, 3.126, 5.263], [6.829, 6.299, 3.979], [9.372, 0.388, 9.886], [3.51, 7.886, 6.088], [7.61, 6.046, 9.043], [0.19, 1.798, 8.749], [5.479, 8.252, 1.617], [8.169, 1.634, 6.592], [7.784, 9.694, 0.92], [10.766, 7.69, 0.799], [7.634, 6.967, 0.949], [5.457, 9.231, 7.87], [4.199, 0.869, 5.103], [10.79, 1.284, 1.01], [3.386, 6.598, 3.472], [9.526, 7.121, 2.973], [2.854, 7.147, 0.455], [7.475, 9.806, 5.023], [10.114, 5.993, 10.211], [1.667, 0.556, 5.812], [2.308, 10.194, 8.81], [10.191, 9.235, 4.361], [3.844, 9.508, 3.77], [10.706, 10.076, 1.678], [8.494, 3.412, 2.771], [9.901, 5.649, 7.466], [1.567, 7.234, 8.301], [8.526, 10.599, 7.635], [5.475, 6.152, 7.325], [11.004, 4.43, 4.026], [10.082, 11.275, 5.865], [3.678, 5.623, 9.232], [1.931, 1.427, 10.832], [8.75, 4.242, 5.378], [5.638, 0.453, 7.282], [10.377, 3.45, 11.122], [5.774, 3.954, 9.547], [3.517, 4.001, 0.325], [10.788, 8.457, 9.4], [10.952, 2.34, 6.466], [0.519, 10.647, 10.775], [11.421, 10.956, 8.158], [1.12, 6.144, 5.514], [0.813, 7.24, 3.231], [3.249, 0.607, 2.343], [10.439, 8.331, 6.884]], "Ta": [[1.303, 2.318, 6.881], [10.967, 8.44, 2.668], [1.284, 0.292, 9.42], [8.995, 9.54, 6.051], [5.742, 5.763, 9.193], [6.861, 8.451, 11.401]], "Zr": [[9.227, 7.258, 8.568], [9.832, 0.899, 7.819], [0.641, 8.963, 7.875], [0.26, 10.827, 4.82], [2.614, 1.543, 4.038], [2.453, 8.254, 4.355], [7.039, 4.31, 3.806]]}}, "run_times": ["melt and quench on the learned potential PET-MAD-S 1.6 (with VASP's single points, to correct its pressure), 6 runs (97 atoms): 6,474 to 9,717 s each on 4 vCPUs (AMD EPYC).", "r²SCAN+rVV10 relaxation in VASP, 6 runs (97 atoms): 416 to 3,097 s each on 16 vCPUs (AMD EPYC, Intel Xeon).", "r²SCAN response to a field in VASP, 3 runs (97 atoms): 1,937 to 8,242 s each on 16 vCPUs (AMD EPYC).", "r²SCAN response to a field in VASP (again, by damped steps, as the Born charges had missed their sum rule), 2 runs (97 atoms): 3,570 to 5,684 s each on 16 vCPUs (AMD EPYC).", "r²SCAN+rVV10 elastic constants in VASP, 6 runs (97 atoms): 880 to 1,597 s each on 16 vCPUs (AMD EPYC).", "HSE06 levels in VASP, 4 runs (97 atoms): 294 to 381 s each on 16 vCPUs (AMD EPYC).", "r²SCAN optical spectrum in VASP, 4 runs (97 atoms): 549 to 1,015 s each on 16 vCPUs (AMD EPYC).", "r²SCAN response to a field in VASP (again, by damped steps, as the Born charges had missed their sum rule), with no result: 6,124 s on 16 vCPUs (AMD EPYC).", "r²SCAN response to a field in VASP, with no result: 9,986 s on 16 vCPUs (AMD EPYC)."]}